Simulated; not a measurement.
{"formula": "Ag3TeS3Br", "space_group": "R3m", "property": "spin–orbit splittings at the band edges", "method": {"name": "r²SCAN with spin–orbit coupling", "program": "dft", "known_error": "In our tests on 11 semiconductors with no atom heavier than tellurium, r²SCAN's split-off energies were typically 5% under the measured ones (in Carrier and Wei, arXiv:cond-mat/0403409), while its gaps are usually too narrow, and its spin splittings have had only one test against measurement (Sakano et al., arXiv:1205.3005)."}, "notes": ["The bands, and so the gap, were made self-consistent with spin–orbit coupling, with no atom moved.", "Coordinates of k are in the reciprocal axes of the conventional cell.", "The remaining notes are on the crystal's structure and ground state.", "r²SCAN+rVV10 puts Cu's and Ag's filled d levels too high, so such a compound's gap is typically 0.6 to 1.1 eV too narrow, and can close."], "values": {"r²SCAN_gap_without_the_coupling_eV": 1.48, "r²SCAN_gap_with_the_coupling_eV": 1.43, "valence_top_at": "zone-boundary point k = (0, 0, 1.5)", "conduction_bottom_at": "near k = (0.01, 0.01, 0)", "valence_spin_splitting_meV": 0, "valence_spin_splitting_coefficient_α_eV_Å": 0.05, "conduction_spin_splitting_meV": 10, "conduction_spin_splitting_coefficient_α_eV_Å": 0.3}, "structure": {"cell": {"a": 7.854, "c": 11.275}, "sites": [["Ag", "9b", 0.1294, 0.8706, 0], ["Te", "3a", 0, 0, 0.6685], ["S", "9b", 0.1513, 0.8487, 0.7754], ["Br", "3a", 0, 0, 0.3316]], "relaxed_in": "r²SCAN+rVV10", "starting_structure": "a calculated one, made by putting other elements into a structure from the Materials Project or the Crystallography Open Database and relaxing it with the learned potential PET-OMat"}, "ground_state": {"method": "r²SCAN+rVV10", "program": "dft", "energy_above_hull_meV_per_atom": 5, "magnetic_order": "none"}, "notes_on_the_results": {"notes": ["Without the coupling, neither edge is a threefold level that lies clear of the other bands, so no split-off energy is given.", "Spins at the valence edge: the band's two branches lie within 1 meV of each other. Near the zone-boundary point k = (0, 0, 1.5) they part by 2αk, with a linear coefficient α of 0.05 eV Å across [0 0 1] and next to nothing along it. The spins circle round the point at right angles to k, in Rashba's pattern. Their component along any one axis makes up at most 50% of their squared length, with each direction of k weighted by its splitting squared. Rashba's pattern makes up 100% of the spins' squared length, with the same weights.", "Spins at the conduction edge: the band's two branches lie 10 meV apart. The edge lies 0.017 Å⁻¹ from Γ, where time reversal makes them meet, and under 1 meV lower than the band there. Near Γ they part by 2αk, with a linear coefficient α of 0.30 eV Å across [0 0 1] and next to nothing along it. The spins circle round the point at right angles to k, in Rashba's pattern. Their component along any one axis makes up at most 50% of their squared length, with each direction of k weighted by its splitting squared. Rashba's pattern makes up 100% of the spins' squared length, with the same weights."]}, "run_times": {"this_property": ["r²SCAN single point, 2 runs (8 atoms): 10 s (50 k-points) and 19 s (200 k-points) on 4 vCPUs (Intel Xeon).", "r²SCAN single point with band energies, 2 runs (8 atoms, 50 k-points): 12 s (bands at 17 k-points) and 19 s (bands at 60 k-points) on 4 vCPUs (Intel Xeon).", "r²SCAN+SOC single point with band energies (8 atoms, 50 k-points, with a search for the band edges over many further k-points): 26 s on 16 vCPUs (Intel Xeon).", "Together these used 11 vCPU-minutes."]}}